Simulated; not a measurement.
{"formula": "Rb3CeNb2O8", "space_group": "P-3m1", "property": "magnetic ordering temperature, exchange couplings and magnons", "method": {"name": "r²SCAN+U (U = 1 eV on Ce) fit to collinear orders' energies, with a classical Monte Carlo", "program": "The DFT code and UppASD 6.0.2", "known_error": "Our tests had too few crystals with such spins to give its error."}, "notes": ["These values belong to the calculated collinear order, which may well not be the real one, and another order would have others.", "The couplings are from the energies of collinear orders, with the relaxed crystal held. 6 runs were made, in cells of up to 28 atoms. The k-meshes have 18 to 36 points.", "The remaining notes are on the crystal's structure and ground state.", "In our tests on UO₂, CeO₂ and CeF₃, the gap in r²SCAN+U was about 1 to 3 eV too narrow (against the measured gaps in Chen and Kaltsoyannis, J. Phys. Chem. C 126, 11426, 2022; Lukens et al., Chemical Science, 2023; and Itoh et al., Journal of Luminescence, 2009).", "r²SCAN+U can choose the wrong magnetic order, or give one to a crystal that really has none."], "caution": "Some of these results are doubtful; see the notes after them.", "structure": {"cell": {"a": 6.314, "c": 7.971}, "sites": [["Rb", "1a", 0, 0, 0], ["Rb", "2d", "1/3", "2/3", 0.3226], ["Ce", "1b", 0, 0, 0.5], ["Nb", "2d", "1/3", "2/3", 0.7665], ["O", "2d", "1/3", "2/3", 0.9909], ["O", "6i", 0.1737, 0.8263, 0.681]], "relaxed_in": "r²SCAN+U (U = 1 eV on Ce)", "starting_structure": "a calculated one, made by putting other elements into a structure from the Materials Project or the Crystallography Open Database and relaxing it with the learned potential PET-OMat"}, "values": {"curie_temperature_K": null}, "ground_state": {"method": "r²SCAN+U", "program": "dft", "energy_above_hull_meV_per_atom": 1, "magnetic_order": "ferromagnetic", "kind_of_order_is_decided_in_this_method": false}, "notes_on_the_results": {"notes": ["Because of the f moments of Ce, none of the figures below is given as a value.", "They are fitted to E = −Σ J e·e over pairs of unit vectors, so a positive J favours parallel spins. There are 2 couplings, out to 8.0 Å, which take in those of longer bonds. The fit misses the energies by 0.00 meV per spin, where those energies span 0.00 meV per spin. The spins are Ce 1.0 μB, by the orders' net moments. Spin–orbit coupling is left out, and the functional describes the f moments of Ce badly, so what follows may be far from the truth.", "No coupling reaches 0.01 meV, so its spins are as good as free, and there are no values.", "The remaining notes are on the crystal's structure and ground state.", "The magnetic order is undecided, since the lowest states are too close to rank with confidence."]}, "run_times": {"this_property": ["r²SCAN+U single point, 6 runs (28 atoms, spin-polarised): from 14 s (36 k-points) to 52 s (24 k-points) on 16 vCPUs (Intel Xeon), summing to 2.7 min."]}}